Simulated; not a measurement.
{"formula": "RbCdAsO4", "space_group": "R-3", "property": "spin–orbit splittings at the band edges", "method": {"name": "r²SCAN with spin–orbit coupling", "program": "dft", "known_error": "In our tests on 11 semiconductors with no atom heavier than tellurium, r²SCAN's split-off energies were typically 5% under the measured ones (in Carrier and Wei, arXiv:cond-mat/0403409), while its gaps are usually too narrow, and its spin splittings have had only one test against measurement (Sakano et al., arXiv:1205.3005)."}, "notes": ["The bands, and so the gap, were made self-consistent with spin–orbit coupling, with no atom moved.", "The crystal has an inversion, which with time reversal keeps every level twofold, so no band's spins are split.", "Coordinates of k are in the reciprocal axes of the conventional cell.", "The remaining notes are on the crystal's structure and ground state.", "The gap in r²SCAN is typically 20 to 30% too narrow, by our tests."], "caution": "The crystal's structure or ground state is in some doubt; see the notes after the results.", "structure": {"cell": {"a": 5.359, "c": 30.061}, "sites": [["Rb", "6c", 0, 0, 0.2111], ["Cd", "6c", 0, 0, 0.3385], ["As", "6c", 0, 0, 0.0625], ["O", "6c", 0, 0, 0.118], ["O", "18f", 0.018, 0.3103, 0.956]], "relaxed_in": "r²SCAN", "starting_structure": "a guess, made by putting other elements into another crystal's structure, and relaxing or resizing it with learned potentials"}, "values": {"r²SCAN_gap_without_the_coupling_eV": 3.0, "r²SCAN_gap_with_the_coupling_eV": 3.0, "valence_top_at": "near k = (0.33, 0.33, 0)", "conduction_bottom_at": "Γ", "valence_spin_splitting_meV": 0, "valence_spin_splitting_coefficient_α_eV_Å": 0, "conduction_spin_splitting_meV": 0, "conduction_spin_splitting_coefficient_α_eV_Å": 0}, "ground_state": {"method": "r²SCAN", "program": "dft", "energy_above_hull_meV_per_atom": 0, "magnetic_order": "none"}, "notes_on_the_results": {"notes": ["Without the coupling, neither edge is a threefold level that lies clear of the other bands, so no split-off energy is given.", "The remaining notes are on the crystal's structure and ground state.", "Learned potentials relaxed some other structures of this formula and put them higher, and DFT didn't calculate them, so one may still be lower."]}, "run_times": {"this_property": ["r²SCAN+SOC single point with band energies (14 atoms, 49 k-points, with a search for the band edges over many further k-points): 18 s on 16 vCPUs (Intel Xeon)."]}}